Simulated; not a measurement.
{"formula": "Tl3Bi2InS6", "space_group": "C2/m", "property": "band gap", "method": {"name": "HSE06, without phonons or spin–orbit coupling, but for the values that name the coupling", "program": "dft", "known_error": "In our tests on 56 compounds of Tl, Pb or Bi, HSE06 without spin–orbit coupling missed the measured gap by 0.5 eV on average, and was usually too wide."}, "notes": ["HSE06's band edges were sought on its k-mesh, at points where the ground state's bands lie at or near their edges, and where its own levels pointed to a narrower gap. So a place that symmetry doesn't fix is usually taken from those bands, and is only rough.", "The change that spin–orbit coupling makes to the gap is from HSE06 made self-consistent with it.", "In our tests on 16 gaps under 4 eV, HSE06 with the coupling was 0.2 eV narrower than measured on average, and it can be 1 eV narrower in an ionic crystal.", "Coordinates of k are in the reciprocal axes of the conventional cell.", "The remaining notes are on the crystal's structure and ground state.", "The ground state's two gaps alone don't show whether spin–orbit coupling has inverted the bands."], "structure": {"cell": {"a": 6.971, "b": 12.025, "c": 7.738, "beta": 107.4}, "sites": [["Tl", "2a", 0, 0, 0], ["Tl", "4g", 0, 0.3295, 0], ["Bi", "4h", 0, 0.1664, 0.5], ["In", "2d", 0, 0.5, 0.5], ["S", "4i", 0.2551, 0, 0.7111], ["S", "8j", 0.2244, 0.3427, 0.7031]], "relaxed_in": "r²SCAN+rVV10", "starting_structure": "a calculated one from the Alexandria database"}, "values": {"band_gap_eV": 1.44, "gap_type": "indirect", "valence_top_at": "near k = (0.09, 0.27, 0.43)", "conduction_bottom_at": "zone-boundary point k = (0.5, 0.5, −0.5)", "least_direct_gap_eV": 1.64, "least_direct_gap_at": "zone-boundary point k = (0, 1, 0)", "band_gap_with_spin_orbit_eV": 1.1, "least_direct_gap_with_spin_orbit_eV": 1.27}, "ground_state": {"method": "r²SCAN+rVV10", "program": "dft", "energy_above_hull_meV_per_atom": 7, "band_gap_eV": 1.14, "band_gap_with_spin_orbit_eV": 0.82, "magnetic_order": "none"}, "run_times": {"this_property": ["HSE06 single point with band energies, 3 runs (12 atoms): from 16 s (18 k-points, bands at 5 k-points) to 24 s (30 k-points, bands at 5 k-points) on 16 vCPUs, summing to 57 s.", "HSE06+SOC single point with band energies (12 atoms, 30 k-points, bands at 4 k-points): 2.6 min on 32 vCPUs (Intel Xeon).", "Together these used 97 vCPU-minutes."]}}